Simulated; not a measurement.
{"formula": "NaF", "space_group": "Fm-3m", "property": "Seebeck coefficient against doping and temperature", "of": {"carriers": "electrons"}, "method": {"name": "Boltzmann equation at a constant relaxation time, on r²SCAN's bands with spin–orbit coupling", "program": "The DFT code and BoltzTraP2 26.3.1", "known_error": "In our only tests with gaps over 1 eV in r²SCAN, on three oxides and TiCoSb, whose gaps reach 2.2 eV, it fell short of all 14 measured coefficients, typically by a third."}, "notes": ["BoltzTraP2 interpolated the bands from 89 k-points that symmetry leaves distinct, and misses further points near the edges by about 1 meV.", "Each mass is that of one parabolic band with as many electrons and the same conductivity or Seebeck coefficient.", "While one sign of carrier conducts, the coefficient depends on how the relaxation time changes with energy, and not on its length. The second set of values has scattering in proportion to the density of states, which in doped crystals missed measurements by more, nearly always falling short, and sometimes had the wrong sign.", "The highest power factor is sought among the dopings of 10¹⁷ to 10²¹ per cm³ that give the coefficient the carriers' own sign, and leave the Fermi level within 0.5 eV of the gap.", "Doping only moves the Fermi level in the static crystal's bands, which is crude at 10²¹ per cm³. Phonon drag and polarons are left out, and whether the crystal can be so doped or so heated isn't calculated.", "The remaining notes are on the crystal's structure and ground state.", "The gap of a halide in r²SCAN is typically 25 to 35% too narrow, by our tests."], "caution": "Some of these results are doubtful; see the notes after them.", "values": {"net_doping_per_cm3": [1e+18, 1e+19, 1e+20, 1e+21], "seebeck_coefficient_microvolt_per_K": {"300 K": [-421, -229, -77, null], "600 K": [-511, -315, -137, null], "900 K": [-564, -367, -180, null]}, "seebeck_coefficient_with_scattering_by_density_of_states_microvolt_per_K": {"300 K": [-373, -186, -53, null], "600 K": [-464, -270, -101, null], "900 K": [-517, -320, -140, null]}, "conductivity_over_relaxation_time_1e18_per_ohm_m_s": {"300 K": [0.049, 0.49, 4.8, null], "600 K": [0.048, 0.48, 4.8, null], "900 K": [0.048, 0.48, 4.7, null]}, "fermi_level_above_the_conduction_band_bottom_eV": {"300 K": [-0.06, 0.01, 0.13, null], "600 K": [-0.18, -0.05, 0.12, null], "900 K": [-0.31, -0.13, 0.09, null]}, "conductivity_mass_in_electron_masses": {"300 K": [0.58, 0.58, 0.59, null], "600 K": [0.58, 0.58, 0.59, null], "900 K": [0.59, 0.59, 0.6, null]}, "seebeck_mass_in_electron_masses": {"300 K": [0.57, 0.57, 0.57, null], "600 K": [0.57, 0.57, 0.58, null], "900 K": [0.58, 0.58, 0.58, null]}, "highest_power_factor_over_relaxation_time_1e10_W_per_m_K2_s": {"300 K": 3.2, "600 K": 8.9, "900 K": 16}, "doping_at_that_power_factor_per_cm3": {"300 K": 4e+19, "600 K": 1e+20, "900 K": 2e+20}, "seebeck_coefficient_at_that_power_factor_microvolt_per_K": {"300 K": -130, "600 K": -132, "900 K": -132}, "gap_of_these_bands_eV": 7.26}, "structure": {"cell": {"a": 4.594}, "sites": [["Na", "4a", 0, 0, 0], ["F", "4b", 0.5, 0.5, 0.5]], "relaxed_in": "r²SCAN", "starting_structure": "a measured one from the Crystallography Open Database"}, "ground_state": {"method": "r²SCAN", "program": "dft", "energy_above_hull_meV_per_atom": 0, "magnetic_order": "none"}, "notes_on_the_results": {"notes": ["The bands have a gap of 7.26 eV, against a gap of 7.28 eV without spin–orbit coupling.", "Within 0.3 eV of their bottom, the conduction bands have minima at Γ (one valley).", "A null Seebeck coefficient at one doping is where the Fermi level would lie over 0.5 eV beyond the gap, which wasn't calculated."]}, "run_times": {"this_property": ["r²SCAN+SOC single point with band energies, 3 runs (2 atoms, 7×7×7 k-mesh): from 4 s (bands at 72 k-points) to 6 s (bands at 34 k-points) on 4 vCPUs (Intel Xeon), summing to 15 s.", "BoltzTraP2, band interpolation and Boltzmann transport (2 atoms, 4 bands, 89 irreducible k-points): 11 s on 4 vCPUs (AMD EPYC).", "BoltzTraP2, band interpolation and search for valleys (2 atoms, 4 bands, 89 irreducible k-points): 7 s on 4 vCPUs (AMD EPYC).", "Together these used 2.2 vCPU-minutes."]}}